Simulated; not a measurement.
{"formula": "TlCuCoCl5", "space_group": "P1", "property": "electric field gradients and quadrupole couplings", "method": {"name": "r²SCAN+U+rVV10 (U = 2.3 eV on Co)", "program": "dft", "known_error": "In our tests on 74 crystals, none a known magnet or with a U, 83 quadrupole couplings lay typically 10% from the measured ones, but small ones can be far off, and in four salts with nearly degenerate d orbitals Fe's Mössbauer splittings were mostly 1.6 to 3 times too large."}, "notes": ["The gradients are for atoms at rest. Vzz is the tensor's principal value of largest size. A coupling is the size of eQVzz/h, for the isotope's tabulated quadrupole moment Q (Stone, IAEA, INDC(NDS)-0833, 2021). A site's number counts its element's sites in the structure's order.", "Spin–orbit coupling is left out, which can move the gradients at and beside Tl. In our tests it moved some heavy elements' by next to nothing, and Bi's in Bi₂Se₃ by over half.", "We haven't compared a gradient at Tl1 and Tl2 with measurement, so the known error doesn't cover it.", "The gradients are those of the magnetic state, whose order, uneven filling of the orbitals or slight distortion can give a site a gradient or an asymmetry that the structure's symmetry forbids. Where it makes a site's atoms differ, the largest is given. An NQR line leaves out the hyperfine field of that order, which would split it.", "The remaining notes are on the crystal's structure and ground state.", "r²SCAN binds monovalent Cu in halides too weakly against divalent Cu and the metal, by 0.3 to 0.5 eV for each Cu atom in our tests against measurement. So it makes the real CuCl, CuBr and CuI unstable, and halides with less Cu too stable.", "r²SCAN+U+rVV10 can choose the wrong magnetic order, or give one to a crystal that really has none."], "caution": "Some of these results are doubtful; see the notes after them.", "structure": {"cell": {"a": 7.006, "b": 7.205, "c": 8.431, "alpha": 100.35, "beta": 101.55, "gamma": 104.3}, "sites": [["Tl", "1a", 0, 0, 0], ["Tl", "1a", 0.2939, 0.7318, 0.468], ["Cu", "1a", 0.6445, 0.3656, 0.7334], ["Cu", "1a", 0.6482, 0.3685, 0.231], ["Co", "1a", 0.345, 0.6598, 0.9662], ["Co", "1a", 0.9527, 0.0776, 0.5026], ["Cl", "1a", 0.0552, 0.61, 0.7698], ["Cl", "1a", 0.2445, 0.1289, 0.6979], ["Cl", "1a", 0.3476, 0.422, 0.1136], ["Cl", "1a", 0.4219, 0.9471, 0.1585], ["Cl", "1a", 0.5381, 0.391, 0.4668], ["Cl", "1a", 0.5836, 0.6608, 0.8177], ["Cl", "1a", 0.7092, 0.0702, 0.6476], ["Cl", "1a", 0.7709, 0.3508, 0.0007], ["Cl", "1a", 0.8766, 0.7903, 0.3089], ["Cl", "1a", 0.9501, 0.3117, 0.3522]], "relaxed_in": "r²SCAN+U+rVV10 (U = 2.3 eV on Co)", "starting_structure": "a calculated one from the Alexandria database"}, "values": {"sites": {"Tl1": {"Vzz_1e21_V_per_m2": 4.59, "asymmetry": 0.71}, "Tl2": {"Vzz_1e21_V_per_m2": 5.03, "asymmetry": 0.77}, "Cu1": {"Vzz_1e21_V_per_m2": -13.2, "asymmetry": 0.05, "Vzz_axis": "at 88° to its shortest bond (to Cl)", "isotope": "63Cu", "quadrupole_coupling_size_MHz": 70.0, "highest_NQR_line_MHz": 35.0}, "Cu2": {"Vzz_1e21_V_per_m2": -12.9, "asymmetry": 0.01, "Vzz_axis": "at 89° to its shortest bond (to Cl)", "isotope": "63Cu", "quadrupole_coupling_size_MHz": 68.5, "highest_NQR_line_MHz": 34.3}, "Co1": {"Vzz_1e21_V_per_m2": 2.21, "asymmetry": 0.92, "isotope": "59Co", "quadrupole_coupling_size_MHz": 22.4, "highest_NQR_line_MHz": 4.37}, "Co2": {"Vzz_1e21_V_per_m2": -2.28, "asymmetry": 0.78, "isotope": "59Co", "quadrupole_coupling_size_MHz": 23.2, "highest_NQR_line_MHz": 4.64}, "Cl1": {"Vzz_1e21_V_per_m2": 8.93, "asymmetry": 0.13, "isotope": "35Cl", "quadrupole_coupling_size_MHz": 17.6, "highest_NQR_line_MHz": 8.85}, "Cl2": {"Vzz_1e21_V_per_m2": 9.02, "asymmetry": 0.19, "isotope": "35Cl", "quadrupole_coupling_size_MHz": 17.8, "highest_NQR_line_MHz": 8.97}, "Cl3": {"Vzz_1e21_V_per_m2": 13.3, "asymmetry": 0.73, "isotope": "35Cl", "quadrupole_coupling_size_MHz": 26.2, "highest_NQR_line_MHz": 14.2}, "Cl4": {"Vzz_1e21_V_per_m2": 8.84, "asymmetry": 0.14, "isotope": "35Cl", "quadrupole_coupling_size_MHz": 17.5, "highest_NQR_line_MHz": 8.77}, "Cl5": {"Vzz_1e21_V_per_m2": 19.2, "asymmetry": 0.4, "isotope": "35Cl", "quadrupole_coupling_size_MHz": 37.9, "highest_NQR_line_MHz": 19.4}, "Cl6": {"Vzz_1e21_V_per_m2": 12.0, "asymmetry": 0.77, "isotope": "35Cl", "quadrupole_coupling_size_MHz": 23.7, "highest_NQR_line_MHz": 13.0}, "Cl7": {"Vzz_1e21_V_per_m2": 10.6, "asymmetry": 0.92, "isotope": "35Cl", "quadrupole_coupling_size_MHz": 20.9, "highest_NQR_line_MHz": 11.8}, "Cl8": {"Vzz_1e21_V_per_m2": 15.1, "asymmetry": 0.74, "isotope": "35Cl", "quadrupole_coupling_size_MHz": 29.8, "highest_NQR_line_MHz": 16.2}, "Cl9": {"Vzz_1e21_V_per_m2": 8.51, "asymmetry": 0.13, "isotope": "35Cl", "quadrupole_coupling_size_MHz": 16.8, "highest_NQR_line_MHz": 8.43}, "Cl10": {"Vzz_1e21_V_per_m2": 12.4, "asymmetry": 0.75, "isotope": "35Cl", "quadrupole_coupling_size_MHz": 24.5, "highest_NQR_line_MHz": 13.3}}}, "ground_state": {"method": "r²SCAN+U+rVV10", "program": "dft", "energy_above_hull_meV_per_atom": 49, "magnetic_order": "antiferromagnetic"}, "notes_on_the_results": {"notes": ["By Löwdin's projections, Cu1's d orbitals hold 9.43 electrons, and dxy + dx²−y² − (dxz + dyz)/2 − dz² is −0.50, with z along the axis of Vzz; Cu2's d orbitals hold 9.43 electrons, and dxy + dx²−y² − (dxz + dyz)/2 − dz² is −0.51, with z along the axis of Vzz. These counts move charge from anions to cations, so they compare only between sites with like neighbours, and to about 0.03 electron. A positive imbalance makes Vzz more positive, but uneven p orbitals, which aren't counted, often outweigh it.", "Where the asymmetry is near 1, Vzz's sign and axis say little.", "The remaining notes are on the crystal's structure and ground state.", "The crystal's relaxation began in space group C2/c with 16 atoms in the primitive cell, and didn't keep that symmetry.", "The electrons with a U may settle in several states, and this is the lowest that a search found in this cell.", "The crystal has moments on Cu, which has no U, and in our tests on such compounds the gap in r²SCAN+U+rVV10 was typically a third of HSE06's."]}, "run_times": {"this_property": ["r²SCAN+U+rVV10 single point with electric field gradients (32 atoms, 72 k-points, spin-polarised): 11 min on 16 vCPUs (Intel Xeon).", "r²SCAN+U+rVV10 single point (32 atoms, 72 k-points, spin-polarised): 14 min on 16 vCPUs (Intel Xeon).", "Together these used 6.8 vCPU-hours."]}}